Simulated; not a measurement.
{"formula": "VWCo6", "space_group": "P-6m2", "property": "optical response and colour of a metal", "method": {"name": "r²SCAN", "program": "dft", "known_error": "In our tests on 21 metals, its reflectance near 633 nm missed the measured one by 4 percentage points in the median, but by 19 to 28 in copper, TiN and AuAl₂, and in an earlier test by 38 in VN."}, "notes": ["The spectrum is that of independent particles, without local fields or spin–orbit coupling. The free electrons' damping isn't calculated, but taken as 0.1 eV. The transitions between bands are smeared by 0.1 eV, and their lifetimes, which would smooth peaks and dips, are left out.", "A reflectance is a flat surface's at normal incidence, and the colour is that of its mirror reflection in daylight. They and ε are means over polarisations. The film is free-standing and has that mean ε, and the sunlight is AM1.5G. The sphere is far smaller than the wavelength, and a value for a range is a mean over photon energy.", "These are the figures of the magnetic order that is given, and can change much with that order. The plasma energy and colour can be far off if the moments are false.", "The lowest plasmon is taken as the first energy at which ε₁ rises through zero with an ε₂ under 2, or under 5 if that zero is sharp. The strongest peak of energy loss can lie far higher. Over 8 eV ε₁ often grazes zero, so the plasmon can be many eV wide, and another zero could have counted. Its energy hasn't been tested against measurement.", "The remaining notes are on the crystal's structure and ground state.", "r²SCAN puts the magnetic metals Cr, Fe and Co too low in energy beside many of their compounds, so one that has been made can seem unstable, most of all where that element is among its competing phases.", "r²SCAN can give a metal moments that are too large, or that the real one lacks, and can choose the wrong order."], "values": {"unscreened_plasma_energy_of_free_electrons_eV": 2.82, "least_unscreened_plasma_energy_over_polarisations_eV": 2.59, "polarisation_of_plasmon_and_onset": "along c", "lowest_plasmon_eV": 16.08, "interband_onset_eV": null, "reflectance_percent": {"450 nm": 68, "550 nm": 69, "633 nm": 67, "650 nm": 67}, "permittivity_at_633_nm": {"ε1": 11, "ε2": 58}, "interband_ε2": {"0.5 eV": 46, "0.75 eV": 39, "1 eV": 45, "1.25 eV": 49, "1.5 eV": 56, "2 eV": 59, "3 eV": 30, "5 eV": 8.8}, "colour_CIELAB": {"L*": 86, "a*": -1, "b*": 0, "C*": 1}, "sunlight_absorbed_by_an_opaque_piece_percent": 34, "daylight_through_a_10_nm_film_percent": 6, "width_of_hyperbolic_range_eV": 0.0, "absorption_of_a_small_sphere_in_water_um2_per_um3": {"400 to 700 nm": 6.1, "700 to 1350 nm": 1.9}, "mean_interband_ε2_from_800_to_2500_nm": 47}, "structure": {"cell": {"a": 5.027, "c": 4.042}, "sites": [["V", "1a", 0, 0, 0], ["W", "1d", "1/3", "2/3", 0.5], ["Co", "3j", 0.505, 0.495, 0], ["Co", "3k", 0.8308, 0.1692, 0.5]], "relaxed_in": "r²SCAN", "starting_structure": "a calculated one, made by putting other elements into a structure from the Materials Project or the Crystallography Open Database and relaxing it with the learned potential PET-OMat"}, "ground_state": {"method": "r²SCAN", "program": "dft", "energy_above_hull_meV_per_atom": 74, "magnetic_order": "ferrimagnetic"}, "notes_on_the_results": {"notes": ["The free electrons' plasma energy is 2.82 eV (2.6 across c and 3.2 along c). The plasmon is given for light polarised along c, where the crystal conducts best. That polarisation's ε₁ first rises through zero at 0.45 eV, but with an ε₂ of 40 that is too damped to count as a plasmon. The lowest zero that is sharp, or has little loss, is the plasmon at 16.08 eV.", "Up to 8 eV, the mean ε₂ of the transitions between bands has local peaks of 58 at 2.0 eV and 4.7 at 7.7 eV. For light polarised along c, the ε₂ of the transitions between bands is already over 1 at 0.3 eV, the lowest energy that is looked at, so no onset is given. A clear window, in which it stays under 1 just above the plasmon, is looked for only where the plasmon lies under 5 eV.", "The absorption of a small sphere of it in water has no strong, clear peak between 0.5 and 5 eV, but rises to 49 μm² per μm³ by 5 eV. The sphere's plasmon needs ε₁ near −3.5 and a small ε₂.", "From 1.98 eV to 2.18 eV, ε₁ is negative for one polarisation and positive for another, and that is the widest of several such stretches. But to count as hyperbolic it has to be larger in size than ε₂ in both, and no such range is 0.05 eV wide. Within that stretch it comes nearest at 2.10 eV, where ε is 5.3 + 62i across c and −3.8 + 45i along c."]}, "run_times": {"this_property": ["r²SCAN single point with independent-particle optics (8 atoms, 1,200 k-points, 136 bands, k·p interpolation between the k-points, spin-polarised): 4.5 min on 4 vCPUs (AMD EPYC)."]}}